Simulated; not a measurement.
{"material": "amorphous Sn₁₀Te₉₀", "family": "selector and phase-change alloys", "design": {"base": "Te", "second": "Sn", "second_percent": 10, "third": null, "third_percent": 0, "fourth": null, "fourth_percent": 0}, "nominal_atomic_percent": {"Sn": 10.0, "Te": 90.0}, "method": "One cell of this glass, which learned potentials quenched from the melt and DFT then relaxed. One cell's values scatter about the glass's. The melts were cooled under a load, which was chosen to bring six trial glasses near their measured densities. So fast a quench leaves more disorder than a real glass has, and the composition may really crystallise or unmix. VASP then calculated the cells in r²SCAN+rVV10 at one k-point, without spin. A cell counts as relaxed if no force is over 0.15 eV/Å. A learned potential proposes how the ions follow a strain or a field, and directions in which it slides are pinned. That can leave one cell's modulus a fifth too high. The moduli are Voigt's averages, an upper bound. Neighbours are counted within 0.4 Å of the sum of their covalent radii but not across four-membered rings, and their means are over the atoms. The mean bond length averages each kind of bond's median. The formation energy is from the elements' crystals and molecules, whose runs had their own cutoff and k-meshes, with no correction. The electrons' responses are plain r²SCAN's. The spectrum is of independent electrons on a finer mesh, with the empty bands raised by HSE06's shift. Tauc's line is fitted where α is 100,000 to 400,000 per cm. The index is at 1550 nm, from that spectrum alone. The index leaves out the defects' absorption, below the Tauc gap or under 0.25 eV in r²SCAN. A nearly gapless cell's index can be a fifth from the others'.", "check_against_measurements": {"summary": "Against measurements on chalcogenide films and glasses, this method's mean error, and its root-mean-square error in a change, were: density 3% low and 4% (32 cases, and 1 with no value); Young's modulus 14% low and 20% (32 cases); index 7% high and 11% (18 cases); dielectric constant κ 4% high and 24% (8 cases, and 2 with no value); Tauc gap 22% low and 29% (27 cases). Over amorphous materials of all sorts, they were 1% high and 2% for 50 bond lengths, and 1% high and 13% for 53 coordination numbers. Between like materials the Tauc gap did no better than predicting no change. There were too few cases to judge dielectric constant κ. No formation energy or thermal conductivity was compared.", "properties": {"density": {"bar": "met", "least_change_taken_as_resolved": "10%"}, "Young's modulus": {"bar": "missed, with an error in a change of 20%, against a bar of 13% and 44% for predicting no change", "least_change_taken_as_resolved": "22%"}, "refractive index": {"bar": "missed, with an error in a change of 11%, against a bar of 3.5% and 22% for predicting no change", "least_change_taken_as_resolved": "13%"}, "mean bond length": {"bar": "missed, with an error in a change of 2.7% among films, against a bar of 2% and 22% for predicting no change", "least_change_taken_as_resolved": "4%"}, "mean coordination number": {"bar": "missed, with an error in a change of 13% (15% among films), against a bar of 10% and 69% for predicting no change", "least_change_taken_as_resolved": "17%"}}, "failed": {"Tauc gap, between like materials": "an error in a change of 29%, against a bar of 9% and 24% for predicting no change"}}, "atoms_in_the_cell": {"Sn": 10, "Te": 90}, "density_g_per_cm3": 5.785, "youngs_modulus_gpa": 18.876, "mean_coordination": 2.44, "mean_bond_length_angstrom": 2.909, "formation_energy_ev_per_atom": 0.068, "refractive_index": 5.406, "tauc_gap_ev": 0.393, "bulk_modulus_gpa": 17.55, "shear_modulus_gpa": 7.146, "hse06_gap_between_levels_at_gamma_ev": 0.447, "failures": ["It gave no response to a field. Its gap in r²SCAN is under 0.25 eV, which is too narrow for a finite field."], "structure_from_the_learned_potential": {"cubic_cell_side_angstrom": 15.156, "positions_angstrom": {"Sn": [[9.719, 7.721, 3.905], [6.905, 14.145, 2.487], [0.733, 12.5, 2.236], [11.649, 1.178, 14.347], [6.186, 5.28, 11.232], [8.465, 2.75, 7.932], [4.702, 12.034, 14.559], [13.291, 6.509, 2.938], [14.917, 3.976, 13.146], [3.597, 6.006, 8.324]], "Te": [[0.488, 9.255, 5.287], [14.119, 3.45, 2.317], [0.614, 0.166, 5.583], [6.466, 12.401, 6.248], [5.781, 0.981, 13.787], [6.247, 11.764, 11.343], [3.311, 8.117, 11.832], [8.479, 4.522, 13.339], [9.75, 13.271, 11.581], [2.578, 6.286, 0.012], [13.474, 11.135, 13.968], [0.719, 9.353, 2.336], [12.147, 6.671, 5.654], [10.252, 0.473, 8.193], [14.905, 2.061, 11.115], [8.291, 3.453, 5.01], [12.378, 13.676, 10.839], [0.229, 10.042, 11.638], [9.265, 7.803, 12.332], [3.099, 14.78, 14.489], [10.674, 5.235, 2.284], [6.495, 9.509, 0.284], [11.38, 4.485, 12.009], [10.29, 4.806, 8.76], [3.262, 9.07, 9.09], [9.536, 8.61, 9.63], [12.305, 12.814, 2.38], [15.113, 7.267, 14.849], [3.521, 9.054, 2.096], [2.852, 14.986, 2.109], [2.921, 1.527, 8.387], [3.555, 9.506, 5.876], [12.626, 9.499, 5.878], [12.513, 3.303, 8.146], [6.957, 9.782, 3.103], [4.488, 2.8, 4.394], [12.535, 4.11, 14.667], [0.638, 12.886, 14.242], [9.312, 7.109, 0.704], [12.83, 12.577, 5.305], [12.164, 7.642, 9.442], [4.962, 3.334, 7.816], [11.925, 1.79, 11.384], [7.371, 6.069, 4.893], [2.026, 3.565, 14.725], [7.904, 3.161, 1.908], [12.955, 3.487, 5.326], [12.609, 10.007, 10.793], [0.553, 12.639, 9.614], [14.866, 6.594, 12.173], [9.39, 0.483, 2.141], [3.564, 6.429, 5.301], [5.808, 4.82, 14.383], [0.448, 8.699, 8.468], [9.802, 0.399, 4.953], [0.378, 5.965, 8.312], [6.451, 9.377, 6.414], [0.605, 12.337, 5.45], [2.823, 2.214, 11.118], [6.621, 2.404, 10.152], [8.523, 13.656, 9.079], [5.38, 1.763, 1.84], [6.333, 8.191, 12.321], [12.527, 11.883, 8.622], [8.303, 1.791, 12.607], [8.882, 11.113, 14.862], [9.561, 12.312, 5.611], [2.591, 13.692, 11.211], [7.321, 13.75, 14.598], [6.678, 0.139, 5.802], [3.218, 5.133, 11.239], [6.404, 9.297, 9.552], [9.179, 11.632, 2.702], [13.546, 0.588, 2.109], [2.18, 10.497, 13.867], [6.552, 6.4, 8.548], [12.701, 0.649, 5.195], [14.466, 0.571, 14.557], [6.481, 5.742, 1.895], [3.846, 0.096, 5.45], [5.04, 13.81, 9.941], [11.42, 12.943, 14.718], [9.628, 9.611, 6.476], [12.337, 9.239, 2.431], [11.701, 8.479, 14.973], [15.052, 15.115, 8.291], [1.115, 5.057, 5.367], [1.817, 3.262, 3.215], [3.609, 12.407, 6.738], [3.704, 11.981, 2.303]]}}, "structure_relaxed_by_dft": {"cubic_cell_side_angstrom": 15.379, "positions_angstrom": {"Sn": [[9.721, 7.55, 3.843], [7.149, 14.234, 2.54], [0.613, 12.79, 2.158], [11.778, 1.43, 14.367], [6.244, 5.248, 11.08], [8.939, 2.775, 7.957], [4.283, 12.269, 14.396], [13.267, 6.596, 2.957], [14.942, 4.171, 13.245], [3.877, 6.236, 8.181]], "Te": [[0.917, 9.567, 5.39], [14.493, 3.631, 2.493], [0.597, 0.242, 5.822], [6.58, 12.347, 6.509], [5.737, 0.971, 13.866], [6.732, 12.172, 10.918], [3.563, 8.379, 11.95], [7.772, 4.603, 13.532], [10.049, 13.783, 11.769], [2.369, 6.317, 0.075], [13.232, 11.385, 14.292], [0.506, 9.385, 2.466], [12.072, 6.735, 5.667], [10.67, 0.534, 8.171], [15.058, 2.174, 11.265], [8.508, 3.525, 5.108], [12.632, 14.029, 10.868], [0.777, 10.133, 11.558], [9.72, 7.334, 12.377], [2.829, 14.878, 14.604], [10.715, 5.16, 2.296], [6.85, 9.466, 0.562], [11.154, 4.641, 11.96], [10.631, 4.892, 8.879], [3.942, 9.28, 9.2], [10.191, 8.865, 10.158], [12.489, 13.265, 2.664], [15.178, 7.339, 15.122], [3.174, 9.19, 1.824], [2.648, 15.213, 2.01], [3.025, 1.631, 8.556], [3.58, 10.39, 5.257], [12.864, 9.531, 5.674], [13.022, 3.549, 8.412], [7.145, 10.198, 3.208], [4.778, 2.461, 4.497], [12.472, 4.321, 14.653], [0.104, 13.281, 14.362], [8.962, 7.124, 0.801], [13.168, 12.538, 5.336], [12.733, 7.594, 9.193], [5.144, 3.309, 7.783], [12.231, 1.847, 11.468], [7.307, 6.016, 4.95], [1.665, 3.63, 15.012], [7.927, 3.047, 1.891], [13.48, 3.504, 5.565], [13.121, 9.645, 11.145], [0.638, 12.859, 9.886], [15.227, 6.817, 12.354], [9.575, 0.501, 2.115], [3.582, 6.646, 5.276], [5.341, 4.582, 14.794], [1.051, 9.143, 8.542], [10.014, 0.53, 4.909], [0.152, 6.59, 8.84], [6.938, 9.389, 6.892], [0.625, 12.68, 5.406], [3.056, 2.271, 11.312], [6.878, 2.402, 9.98], [8.931, 13.936, 9.097], [5.498, 1.488, 1.856], [6.302, 7.896, 12.517], [12.863, 11.732, 9.255], [8.142, 1.777, 12.833], [9.021, 11.393, 15.162], [9.706, 12.467, 5.723], [2.746, 13.935, 11.433], [7.22, 13.749, 14.983], [6.686, 15.248, 7.084], [3.39, 5.045, 11.493], [6.872, 9.43, 9.893], [9.534, 11.933, 2.857], [13.732, 0.921, 2.2], [1.513, 10.774, 14.192], [6.893, 6.538, 8.632], [12.918, 0.791, 5.194], [14.565, 0.9, 14.779], [6.287, 5.525, 1.987], [4.242, 15.302, 5.637], [4.975, 14.103, 9.768], [11.337, 13.327, 14.816], [9.805, 9.762, 6.507], [12.063, 9.25, 2.574], [11.19, 8.675, 15.303], [15.376, 15.344, 8.564], [1.472, 4.875, 5.606], [1.863, 3.088, 3.49], [3.819, 12.367, 7.324], [3.522, 12.066, 1.923]]}}, "run_times": ["melt and quench on a learned NEP in LAMMPS, and an anneal on PET-MAD-S 1.6, 6 runs (100 atoms): 909 to 1,112 s each on 4 vCPUs (AMD EPYC).", "r²SCAN+rVV10 relaxation in VASP, 5 runs (100 atoms): 876 to 2,179 s each on 16 vCPUs (AMD EPYC, Intel Xeon).", "a step, with no result, 4 runs: 64 to 140 s each on 16 vCPUs (AMD EPYC, Intel Xeon).", "r²SCAN+rVV10 elastic constants in VASP, 5 runs (100 atoms): 1,296 to 2,847 s each on 16 vCPUs (AMD EPYC, Intel Xeon).", "HSE06 levels in VASP, 4 runs (100 atoms): 210 to 354 s each on 16 vCPUs (AMD EPYC, Intel Xeon).", "r²SCAN optical spectrum in VASP, 4 runs (100 atoms): 451 to 905 s each on 16 vCPUs (AMD EPYC, Intel Xeon)."]}